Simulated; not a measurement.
{"formula": "TiAl2", "space_group": "I4_1/amd", "property": "phonon-limited electrical resistivity", "method": {"name": "Harmonic phonons and their coupling to the electrons by linear response in r²SCAN, without spin–orbit coupling, and then the Boltzmann equation, whose result our own script scales to the converged plasma energy", "program": "dft", "known_error": "In our tests it gave 0.35 to 1.6 times the measured resistivities of 37 compounds, and typically 0.85 times."}, "notes": ["The mesh of phonons stands for a supercell 12 Å wide. The electrons' smearing of 0.4 eV, with which the phonons were calculated, can hide a weak charge-density wave. For the sums over the Fermi surface, the phonons and their coupling were interpolated onto a much denser mesh.", "The resistivity that is given without an axis is the inverse of the conductivity's mean over directions, the mean free path is a mean too, and the plasma energy a root mean square.", "In our tests on 20 superconductors, λ in r²SCAN was typically 1.5 times the value inferred from experiment."], "caution": "Some of these results are doubtful; see the notes after them.", "values": {"resistivity_300K_microohm_cm": 17, "resistivity_by_axis_300K_microohm_cm": {"a": 14, "c": 26}, "resistivity_rise_300K_percent_per_K": 0.41, "resistivity_77K_microohm_cm": 1.3, "resistivity_of_8nm_wire_along_best_of_three_axes_300K_microohm_cm": 32, "current_weighted_mean_free_path_300K_nm": 13, "drude_lifetime_300K_fs": 25, "electronic_thermal_conductivity_by_wiedemann_franz_300K_W_per_m_K": 43, "plasma_energy_eV": 3.4, "plasma_energy_by_axis_eV": {"a": 3.7, "c": 2.7}, "root_mean_square_fermi_speed_1e6_m_per_s": 0.47, "states_of_both_spins_at_fermi_level_per_eV_per_atom": 0.31, "electron_phonon_coupling_lambda": 0.17, "transport_electron_phonon_coupling": 0.18, "phonon_energy_below_which_half_of_the_transport_coupling_lies_meV": 28, "phonon_energy_below_which_half_of_the_resistivity_at_77K_lies_meV": 24}, "structure": {"origin_choice": 2, "cell": {"a": 3.95, "c": 24.167}, "sites": [["Ti", "8e", 0, 0.25, 0.2971], ["Al", "8e", 0, 0.25, 0.125], ["Al", "8e", 0, 0.25, 0.7887]], "relaxed_in": "r²SCAN", "starting_structure": "a calculated one from the Materials Project"}, "ground_state": {"method": "r²SCAN", "program": "dft", "energy_above_hull_meV_per_atom": 0, "magnetic_order": "none"}, "notes_on_the_results": {"notes": ["In μΩ cm, the resistivity is 1207 times the transport coupling, λ_tr, over the square of the plasma energy in eV, times 0.89 for how fully 300 K excites the phonons, and times 0.98 for the rest: the current favours the states that scatter least, and the bands change within kT of the Fermi level. The rise with temperature and the value at 77 K are by Ziman's formula, which at 77 K lay 10 to 80% above the full Boltzmann equation in our tests.", "The wire is a square one along a, the best of three directions at right angles, whose walls scatter every electron diffusely. Wires in other directions may differ: in our two tests on cubic metals, they gave up to 7% more in NiAl, and about twice as much in ReO₃.", "The mean free path isn't scaled to the converged plasma energy, and its convergence with the mesh for the Fermi surface wasn't checked. With an eighth of the points on the mesh for the Fermi surface, the resistivity comes out within 1%, and the wire's differs by under 1%. The full mesh's density of states is within 3% of the converged one. The phonons' own mesh wasn't refined. The phonons were calculated directly at none of the wavevectors that would double the primitive cell, so an instability there could be missed."]}, "run_times": {"this_property": ["r²SCAN single point, 2 runs (12 atoms): 6 s (49 k-points) and 14 s (484 k-points) on 4 vCPUs (Intel Xeon).", "r²SCAN relaxation (12 atoms, 200 k-points, 3 steps): 5 s on 16 vCPUs (AMD EPYC).", "r²SCAN DFPT electron–phonon coupling with its ground state, Boltzmann resistivity and Eliashberg equations (12 atoms, 243 k-points, 9-point q-mesh, 4,608-point fine k- and q-mesh): 34 min on 60 vCPUs (Intel Xeon).", "Together these used 34 vCPU-hours."]}}